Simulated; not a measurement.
{"formula": "MgHg3Te4", "space_group": "I-42m", "property": "refractive index and optical absorption", "method": {"name": "r²SCAN with spin–orbit coupling, by independent particles, with the shift that would give HSE06's gap without the coupling, and without excitons, local fields or phonons", "program": "dft", "known_error": "In our tests it missed 15 measured gaps of compounds of Tl, Pb or Bi by 0.4 eV on average, mostly too low, and eight refractive indices were 4% too high."}, "notes": ["Each transition is smeared by 0.1 eV, which limits how well an onset is placed.", "The remaining notes are on the crystal's structure and ground state.", "The ground state's two gaps alone don't show whether spin–orbit coupling has inverted the bands.", "With spin–orbit coupling a gap in r²SCAN+rVV10 is usually too narrow, unless the bands are inverted, so it needn't be nearer the real one than the gap without."], "caution": "Some of these results are doubtful; see the notes after them.", "values": {"refractive_index_at_long_wavelengths": 3.26, "electronic_permittivity": 10.6, "refractive_index_at_589_nm": 3.69, "refractive_index_at_589_nm_by_polarisation": {"across c": 3.7, "along c": 3.68}, "birefringence_at_long_wavelengths": 0.029, "birefringence_at_589_nm": 0.012, "abbe_number": null, "onset_of_direct_absorption_at_1_per_μm_eV": 0.55, "onset_above_band_gap_eV": 0.0, "onset_of_direct_absorption_at_10_per_μm_eV": 1.99, "direct_absorption_at_589_nm_per_μm": 14, "efficiency_of_an_ideal_solar_cell_0.5_μm_thick_by_direct_absorption_percent": 16.0}, "structure": {"cell": {"a": 6.502, "c": 13.008}, "sites": [["Mg", "2a", 0, 0, 0], ["Hg", "2b", 0, 0, 0.5], ["Hg", "4d", 0, 0.5, 0.25], ["Te", "8i", 0.2471, 0.2471, 0.1236]], "relaxed_in": "r²SCAN+rVV10", "starting_structure": "a calculated one from the Alexandria database"}, "ground_state": {"method": "r²SCAN+rVV10", "program": "dft", "energy_above_hull_meV_per_atom": 13, "magnetic_order": "none"}, "notes_on_the_results": {"notes": ["Every transition is moved up by 0.36 eV, which without the coupling would make the least direct gap 0.80 eV, as in HSE06. The coupling narrows r²SCAN's least direct gap by 0.24 eV, to 0.19 eV, which the shift makes 0.55 eV. It narrows r²SCAN's band gap by 0.24 eV, and the same change turns the 0.80 eV in HSE06 into 0.55 eV.", "Up to 8 eV, the mean ε₂, smoothed, has peaks of 9.5 at 2.8 eV, 9.4 at 4.5 eV and 8.8 at 5.6 eV.", "Light of 589 nm lies above the direct gap, so the index there is the real part of a complex one, which we haven't tested and which can change fast with the wavelength. The mean index doesn't rise from 656 nm to 486, where it is 3.45 and 3.34, so it has no Abbe number.", "Sunlight (AM1.5G) offers 64.7 mA/cm² above the band gap of 0.55 eV, of which a film 500 nm thick on a mirror, with no reflection at its front, absorbs 60.4. With only the radiative loss of a perfect absorber with that gap, a film's efficiency would be 16.0%. That is as uncertain as the absorption near the edge.", "Without the coupling, by the same functional and shift, absorption would reach 1 per μm at 0.80 eV, which is at its band gap of 0.80 eV; at 589 nm the absorption would be 10 per μm and the index 3.54; a film's efficiency would be 24.5%.", "The shift exceeds the unshifted direct gap with the coupling, so the strength of the absorption near the edge is uncertain.", "The onsets share the error of HSE06's gap. In our tests on 27 semiconductors to which it gave under 1 eV, HSE06 missed the measured gap by 0.2 eV on average.", "The remaining notes are on the crystal's structure and ground state.", "In r²SCAN+rVV10, a gap as narrow as this crystal's is often half the real one, or less."]}, "run_times": {"this_property": ["r²SCAN single point, 2 runs (8 atoms): 9 s (32 k-points) and 15 s (147 k-points) on 4 vCPUs (AMD EPYC).", "r²SCAN single point with band energies, 2 runs (8 atoms, 75 k-points): 10 s (bands at 3 k-points) and 26 s (bands at 61 k-points) on 4 vCPUs (AMD EPYC).", "HSE06 single point (8 atoms, 75 k-points): 16 s on 16 vCPUs (AMD EPYC).", "r²SCAN+SOC single point with band energies (8 atoms, 75 k-points, with a search for the band edges over many further k-points): 23 s on 16 vCPUs (AMD EPYC).", "r²SCAN+SOC ground state and band symmetries (8 atoms, 4×4×4 k-mesh): 30 s on 16 vCPUs (AMD EPYC).", "r²SCAN+SOC single point with independent-particle optics (8 atoms, 147 k-points, 3,969-point k-mesh for the optics, 96 empty bands): 44 min on 16 vCPUs (AMD EPYC).", "r²SCAN single point with independent-particle optics (8 atoms, 147 k-points, 3,969-point k-mesh for the optics, 48 empty bands): 2.2 min on 16 vCPUs (AMD EPYC).", "r²SCAN single point with independent-particle optics (8 atoms, 147 k-points, 48 empty bands): 4.0 min on 4 vCPUs (AMD EPYC).", "Together these used 13 vCPU-hours."]}}